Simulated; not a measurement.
{"formula": "Zr4AuGaN2", "space_group": "P-6m2", "property": "optical response and colour of a metal", "method": {"name": "r²SCAN", "program": "dft", "known_error": "In our tests on 21 metals, its reflectance near 633 nm missed the measured one by 4 percentage points in the median, but by 19 to 28 in copper, TiN and AuAl₂, and in an earlier test by 38 in VN."}, "notes": ["The spectrum is that of independent particles, without local fields or spin–orbit coupling. The free electrons' damping isn't calculated, but taken as 0.1 eV. The transitions between bands are smeared by 0.1 eV, and their lifetimes, which would smooth peaks and dips, are left out.", "A reflectance is a flat surface's at normal incidence, and the colour is that of its mirror reflection in daylight. They and ε are means over polarisations. The film is free-standing and has that mean ε, and the sunlight is AM1.5G. The sphere is far smaller than the wavelength, and a value for a range is a mean over photon energy. The dip is the lowest clear local minimum from 390 to 750 nm, and its place is only rough.", "The lowest plasmon is taken as the first energy at which ε₁ rises through zero with an ε₂ under 2, or under 5 if that zero is sharp. The strongest peak of energy loss can lie far higher. Over 8 eV ε₁ often grazes zero, so the plasmon can be many eV wide, and another zero could have counted. Its energy hasn't been tested against measurement."], "structure": {"cell": {"a": 3.287, "c": 13.953}, "sites": [["Zr", "2g", 0, 0, 0.3405], ["Zr", "2h", "1/3", "2/3", 0.1608], ["Au", "1a", 0, 0, 0], ["Ga", "1d", "1/3", "2/3", 0.5], ["N", "2i", "2/3", "1/3", 0.2497]], "relaxed_in": "r²SCAN", "starting_structure": "a calculated one from the Open Quantum Materials Database"}, "values": {"unscreened_plasma_energy_of_free_electrons_eV": 3.55, "least_unscreened_plasma_energy_over_polarisations_eV": 2.13, "polarisation_of_plasmon_and_onset": "across c", "lowest_plasmon_eV": 15.11, "interband_onset_eV": null, "reflectance_percent": {"450 nm": 47, "550 nm": 54, "633 nm": 56, "650 nm": 57}, "permittivity_at_633_nm": {"ε1": -2.2, "ε2": 20}, "dip_in_reflectance": {"wavelength_nm": 430, "reflectance_percent": 45}, "interband_ε2": {"0.5 eV": 36, "0.75 eV": 36, "1 eV": 41, "1.25 eV": 38, "1.5 eV": 27, "2 eV": 19, "3 eV": 14, "5 eV": 6.4}, "plasmonic_quality_−ε1/ε2_at_633_nm": 0.11, "colour_CIELAB": {"L*": 78, "a*": 1, "b*": 6, "C*": 7}, "sunlight_absorbed_by_an_opaque_piece_percent": 43, "daylight_through_a_10_nm_film_percent": 26, "width_of_hyperbolic_range_eV": 0.0, "absorption_of_a_small_sphere_in_water_um2_per_um3": {"400 to 700 nm": 16, "700 to 1350 nm": 4.5}, "mean_interband_ε2_from_800_to_2500_nm": 36}, "ground_state": {"method": "r²SCAN", "program": "dft", "energy_above_hull_meV_per_atom": 93, "magnetic_order": "none"}, "notes_on_the_results": {"notes": ["The free electrons' plasma energy is 3.55 eV (4.1 across c and 2.1 along c). The plasmon is given for light polarised across c, where the crystal conducts best. That polarisation's ε₁ first rises through zero at 0.63 eV, but with an ε₂ of 37 that is too damped to count as a plasmon. The lowest zero that is sharp, or has little loss, is the plasmon at 15.11 eV.", "Up to 8 eV, the mean ε₂ of the transitions between bands has local peaks of 41 at 1.0 eV and 9.2 at 6.4 eV. For light polarised across c, the ε₂ of the transitions between bands is already over 1 at 0.3 eV, the lowest energy that is looked at, so no onset is given. A clear window, in which it stays under 1 just above the plasmon, is looked for only where the plasmon lies under 5 eV.", "At 633 nm, by axis, ε is −4.3 + 20i across c and 2.2 + 19i along c. Depending on the polarisation, it reflects 58% across c and 51% along c, a contrast of 7 points.", "Between 0.5 and 5 eV, a small sphere of it in water absorbs with its most prominent peak at 4.32 eV, where its cross-section for each volume is 54 μm² per μm³ and ε is 0.35 + 5.2i for the polarisation that absorbs most. The sphere's plasmon needs ε₁ near −3.5 and a small ε₂.", "From 1.23 eV to 2.90 eV, ε₁ is negative for one polarisation and positive for another, and that is the widest of several such stretches. But to count as hyperbolic it has to be larger in size than ε₂ in both, and no such range is 0.05 eV wide. Within that stretch it comes nearest at 1.44 eV, where ε is −6.4 + 31i across c and 4.3 + 26i along c."]}, "run_times": {"this_property": ["r²SCAN single point with independent-particle optics (8 atoms, 676 k-points, 106 bands, k·p interpolation between the k-points): 49 s on 4 vCPUs (AMD EPYC)."]}}